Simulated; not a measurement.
{"material": "amorphous Hf₂Sc₂O₇ on monolayer WSe₂", "family": "amorphous insulators on monolayer channels", "design": {"channel": "WSe2", "host": "Hf", "guest": "Sc", "share": 0.5, "nitrogen": 0}, "what": "one periodic stack of amorphous Hf₂Sc₂O₇ and monolayer WSe₂, with two interfaces", "formula": "Hf22Sc22W12H8O81Se24", "method": "A stack is periodic, with one perfect trigonal prismatic sheet of 12 formula units between the two faces of a film of the insulator. The film was melted and quenched alone by the learned potential PET-MAD, with every mass set to 25 u, and four hydrogens on each face, which extra anions balance (two H₂O in an oxide). Restraints kept it within 21 Å, the anions apart, and each hydrogen on an anion near its face. That potential, with D3's dispersion, laid the sheet on the film and set the stack's height. Then r²SCAN+rVV10 relaxed its atoms for up to about eight steps at Γ, and r²SCAN at one other k-point lined up the sheet and the film's middle by the potentials at their atoms. The insulator's edges are medians over 6 cells of the glass alone, which PET-MAD quenched and r²SCAN relaxed. They are from PBE0 with 1/ε∞ of exact exchange, in one snapshot of PET-MAD's zero-point and 300 K vibrations. The sheet is cut from the 2H crystal, as r²SCAN+rVV10 relaxes that. Its edges are the free sheet's in HSE06, each moved as spin–orbit coupling moves r²SCAN's. The code is our DFT code, but for the crystal, the spin–orbit shifts and the glass's ε∞, which are VASP's.", "check_against_measurements": {"summary": "This method failed its check, against 20 barriers for holes by photoemission on MoS₂ and WS₂ of one or more layers. A change of insulator was 1.31 eV off (root mean square), where 0.5 was allowed and predicting no change gives 1.28. The values were 1.0 eV off, and the worst, one each of TiO₂ and ZnO, 2.5 eV. Three changes of channel on silica were 0.95 eV off, against 0.57. Six conduction edges by internal photoemission were from 0.4 eV too low to 1.4 eV too high. These figures are from before hydrogen was tethered to the anions in the melt. The channel's gap, which the barrier for electrons subtracts, is unchecked, as are the density, the permittivity and the bonds.", "properties": {}}, "caveats": ["The barriers rest on the dipoles of the film's faces, which the potential and the assumed amount of hydrogen set, and the standard errors leave that out. The potential feels no long-range field, and nothing keeps a film unpolarised. So a stack's barriers are for the film's middle, between faces whose own can differ by 2 eV. An insulator that is grown on a sheet may meet it quite differently, and its screening of the sheet's gap isn't included.", "A stack has a gap if r²SCAN gives it over 0.3 eV at its one k-point. The others are averaged in, and the mean is unsound if they are the majority.", "By our own rule, a cell is partly crystallised if its cations' strongest Bragg peak is over half a perfect crystal's. Glassy ones have 0.15 to 0.4 of it, and some lie between.", "The hybrid's gaps of these glasses can miss those of real films by about 2 eV either way. Silica's is 9.9 eV against a measured 8.9 (Afanas'ev and Stesmans, 2000).", "The quick quench leaves defects in some films, such as molecules of water, or silicon with under four anions."], "this_stack": {"electron_barrier_ev": 1.865, "hole_barrier_ev": 2.45, "r2scan_gap_at_one_k_point_ev": 2.253}, "mean_of_all_stacks": {"electron_barrier_ev": 2.032, "hole_barrier_ev": 2.284, "percent_with_a_gap": 100.0}, "partly_crystallised": false, "strongest_bragg_peak_of_the_cations": 0.339, "closest_pair_across_without_hydrogen": {"atoms": "Se–O", "angstrom": 2.99}, "hydrogens_on_no_anion": 0, "oxygens_with_two_or_more_hydrogens": 0, "quench_ps": 14.1, "structure_from_learned_potential": {"lattice_angstrom": [[11.424, 0.0, 0.0], [-5.712, 9.894, 0.0], [0.0, 0.0, 23.168]], "sites_fractional": [["W", 0.1285, 0.6397, 0.0664], ["Se", 0.7954, 0.305, 0.9953], ["Se", 0.7958, 0.3063, 0.1382], ["W", 0.2923, 0.9699, 0.0656], ["Se", 0.9618, 0.6389, 0.9944], ["Se", 0.962, 0.6398, 0.1384], ["W", 0.1289, 0.1402, 0.0665], ["Se", 0.7945, 0.8067, 0.995], ["Se", 0.7954, 0.8058, 0.1386], ["W", 0.2952, 0.4735, 0.0663], ["Se", 0.9612, 0.1391, 0.9954], ["Se", 0.9628, 0.1396, 0.139], ["W", 0.4605, 0.8051, 0.0673], ["Se", 0.128, 0.4725, 0.9945], ["Se", 0.1293, 0.4738, 0.1385], ["W", 0.462, 0.3079, 0.0654], ["Se", 0.1272, 0.9726, 0.9943], ["Se", 0.128, 0.9727, 0.1379], ["W", 0.6286, 0.6388, 0.0669], ["Se", 0.2948, 0.3068, 0.9939], ["Se", 0.296, 0.3082, 0.137], ["W", 0.7949, 0.9728, 0.0674], ["Se", 0.4623, 0.6393, 0.9955], ["Se", 0.4617, 0.6389, 0.1389], ["W", 0.6283, 0.1388, 0.0668], ["Se", 0.2958, 0.8048, 0.9942], ["Se", 0.2939, 0.8061, 0.1386], ["W", 0.7955, 0.4731, 0.0667], ["Se", 0.4618, 0.1387, 0.9945], ["Se", 0.4569, 0.1376, 0.1357], ["W", 0.9614, 0.8055, 0.0664], ["Se", 0.63, 0.4738, 0.9942], ["Se", 0.6278, 0.4719, 0.1385], ["W", 0.9628, 0.3064, 0.067], ["Se", 0.627, 0.9715, 0.9965], ["Se", 0.6274, 0.9724, 0.139], ["O", 0.2205, 0.1009, 0.6776], ["O", 0.5622, 0.1612, 0.479], ["O", 0.1601, 0.7637, 0.7188], ["O", 0.5202, 0.8163, 0.3464], ["Hf", 0.6439, 0.1545, 0.5949], ["O", 0.6392, 0.7475, 0.5463], ["O", 0.6666, 0.9338, 0.7543], ["O", 0.8768, 0.8201, 0.7108], ["Hf", 0.7176, 0.9901, 0.3559], ["Hf", 0.8788, 0.3905, 0.6795], ["Sc", 0.8126, 0.6442, 0.7591], ["O", 0.3729, 0.8799, 0.8133], ["Hf", 0.633, 0.3295, 0.8013], ["Sc", 0.7638, 0.2703, 0.3037], ["O", 0.6934, 0.3224, 0.6497], ["O", 0.0409, 0.8705, 0.4421], ["O", 0.4505, 0.5706, 0.4242], ["O", 0.7989, 0.4672, 0.7415], ["O", 0.0437, 0.4817, 0.7423], ["O", 0.4984, 0.8523, 0.4807], ["O", 0.6197, 0.0499, 0.6711], ["O", 0.5153, 0.3163, 0.7279], ["O", 0.6239, 0.1452, 0.7921], ["O", 0.5417, 0.7236, 0.649], ["O", 0.7663, 0.0963, 0.2739], ["Sc", 0.374, 0.7831, 0.4089], ["Sc", 0.2095, 0.0006, 0.3998], ["O", 0.8392, 0.4626, 0.4525], ["O", 0.569, 0.4397, 0.5536], ["Sc", 0.4411, 0.5694, 0.7077], ["O", 0.7585, 0.3348, 0.5456], ["Hf", 0.7299, 0.752, 0.6414], ["Sc", 0.3992, 0.967, 0.4991], ["O", 0.4382, 0.452, 0.3183], ["O", 0.4069, 0.4134, 0.6465], ["O", 0.7326, 0.0718, 0.5432], ["Hf", 0.1963, 0.6199, 0.6898], ["O", 0.0894, 0.5408, 0.51], ["Hf", 0.5215, 0.1774, 0.3946], ["O", 0.3676, 0.5938, 0.5376], ["Sc", 0.9108, 0.8302, 0.3725], ["Sc", 0.0877, 0.9629, 0.5245], ["O", 0.376, 0.964, 0.4037], ["O", 0.283, 0.0679, 0.4895], ["Hf", 0.5855, 0.4176, 0.6496], ["Sc", 0.1248, 0.1326, 0.3114], ["Hf", 0.7771, 0.5186, 0.5314], ["O", 0.7234, 0.6517, 0.3395], ["Hf", 0.7386, 0.5201, 0.3938], ["O", 0.9641, 0.4268, 0.2835], ["O", 0.1779, 0.6439, 0.843], ["O", 0.2254, 0.4482, 0.6969], ["O", 0.1621, 0.381, 0.4275], ["O", 0.9262, 0.0079, 0.5023], ["Hf", 0.9434, 0.1406, 0.5738], ["O", 0.9729, 0.261, 0.5012], ["O", 0.9366, 0.0895, 0.7753], ["O", 0.7947, 0.3557, 0.8504], ["Hf", 0.5159, 0.5612, 0.5048], ["O", 0.3759, 0.7112, 0.7372], ["O", 0.5079, 0.3432, 0.4332], ["O", 0.5182, 0.7877, 0.8805], ["Sc", 0.4417, 0.2821, 0.2781], ["O", 0.9708, 0.6823, 0.8134], ["O", 0.7223, 0.834, 0.4054], ["Sc", 0.0355, 0.0124, 0.7321], ["O", 0.6352, 0.114, 0.3555], ["O", 0.911, 0.3017, 0.3833], ["O", 0.0178, 0.3356, 0.8347], ["Sc", 0.3289, 0.352, 0.4058], ["O", 0.7612, 0.5994, 0.6129], ["Sc", 0.0436, 0.6567, 0.4442], ["O", 0.9616, 0.6823, 0.5264], ["O", 0.2297, 0.7863, 0.4876], ["O", 0.0861, 0.9422, 0.3303], ["O", 0.1627, 0.1575, 0.403], ["O", 0.1736, 0.3398, 0.3182], ["O", 0.774, 0.0769, 0.4334], ["O", 0.0226, 0.5509, 0.6336], ["Sc", 0.9887, 0.1611, 0.4281], ["O", 0.7041, 0.5957, 0.4684], ["Hf", 0.336, 0.1641, 0.7622], ["O", 0.2854, 0.7111, 0.6154], ["O", 0.4592, 0.9661, 0.5809], ["O", 0.3852, 0.0312, 0.718], ["Sc", 0.4343, 0.2559, 0.515], ["O", 0.6685, 0.5313, 0.8243], ["Hf", 0.8005, 0.0627, 0.698], ["O", 0.931, 0.6557, 0.3777], ["Sc", 0.3238, 0.0191, 0.6356], ["O", 0.7563, 0.0358, 0.8835], ["O", 0.3335, 0.3633, 0.4993], ["O", 0.6643, 0.3502, 0.3476], ["Hf", 0.3709, 0.6994, 0.8264], ["O", 0.1584, 0.9834, 0.7897], ["O", 0.463, 0.196, 0.5979], ["O", 0.2648, 0.1912, 0.2501], ["O", 0.919, 0.04, 0.3483], ["Hf", 0.5173, 0.9758, 0.7493], ["O", 0.2163, 0.2472, 0.7595], ["Sc", 0.8109, 0.1834, 0.8282], ["Hf", 0.181, 0.4333, 0.5138], ["O", 0.8503, 0.2237, 0.6286], ["Sc", 0.566, 0.6681, 0.3588], ["O", 0.1657, 0.8868, 0.5864], ["O", 0.6006, 0.2453, 0.2504], ["O", 0.4475, 0.2286, 0.8327], ["O", 0.021, 0.168, 0.6781], ["O", 0.3679, 0.1706, 0.3495], ["Sc", 0.9797, 0.4974, 0.8229], ["Hf", 0.1686, 0.814, 0.7976], ["O", 0.1198, 0.1214, 0.5771], ["Hf", 0.127, 0.6949, 0.5667], ["O", 0.8624, 0.2461, 0.7383], ["Sc", 0.8023, 0.2612, 0.4733], ["O", 0.4192, 0.5517, 0.7998], ["O", 0.6349, 0.5896, 0.7046], ["Hf", 0.2112, 0.2658, 0.6442], ["O", 0.1825, 0.6289, 0.3858], ["Hf", 0.0728, 0.3022, 0.7581], ["Hf", 0.0903, 0.4356, 0.3548], ["Sc", 0.4711, 0.7784, 0.5763], ["O", 0.8215, 0.9581, 0.628], ["Sc", 0.7159, 0.9157, 0.4881], ["O", 0.1224, 0.34, 0.5894], ["H", 0.9956, 0.4721, 0.2469], ["H", 0.8357, 0.0999, 0.2492], ["H", 0.3469, 0.43, 0.3048], ["H", 0.5786, 0.1825, 0.2189], ["H", 0.8097, 0.9924, 0.8801], ["H", 0.5984, 0.8785, 0.8819], ["H", 0.4787, 0.5274, 0.8197], ["H", 0.6925, 0.5573, 0.864]]}, "structure_after_r2scan": {"lattice_angstrom": [[11.424, 0.0, 0.0], [-5.712, 9.894, 0.0], [0.0, 0.0, 23.168]], "sites_fractional": [["W", 0.0791, 0.6233, 0.0615], ["Se", 0.7453, 0.2886, 0.9902], ["Se", 0.7491, 0.2912, 0.1337], ["W", 0.2447, 0.9556, 0.0619], ["Se", 0.9118, 0.6231, 0.9896], ["Se", 0.9127, 0.6234, 0.1339], ["W", 0.0809, 0.1237, 0.0624], ["Se", 0.7454, 0.7906, 0.9898], ["Se", 0.7454, 0.7897, 0.1341], ["W", 0.245, 0.456, 0.0616], ["Se", 0.9142, 0.1232, 0.9908], ["Se", 0.9138, 0.1236, 0.1342], ["W", 0.4125, 0.7902, 0.0621], ["Se", 0.0788, 0.4567, 0.9891], ["Se", 0.0797, 0.4574, 0.134], ["W", 0.4116, 0.2901, 0.0618], ["Se", 0.079, 0.9566, 0.9897], ["Se", 0.0789, 0.956, 0.1345], ["W", 0.5789, 0.6231, 0.0619], ["Se", 0.2455, 0.2896, 0.9892], ["Se", 0.2459, 0.2915, 0.134], ["W", 0.7454, 0.9569, 0.0623], ["Se", 0.4113, 0.6224, 0.9902], ["Se", 0.4119, 0.6226, 0.134], ["W", 0.5791, 0.1232, 0.0628], ["Se", 0.2464, 0.7903, 0.9895], ["Se", 0.2452, 0.7893, 0.134], ["W", 0.7459, 0.4563, 0.062], ["Se", 0.4125, 0.123, 0.99], ["Se", 0.4096, 0.1223, 0.1334], ["W", 0.9122, 0.7902, 0.062], ["Se", 0.5792, 0.4564, 0.9898], ["Se", 0.5786, 0.4561, 0.1343], ["W", 0.914, 0.2905, 0.0618], ["Se", 0.579, 0.9577, 0.9906], ["Se", 0.5785, 0.956, 0.1349], ["O", 0.2357, 0.1035, 0.6792], ["O", 0.5745, 0.1653, 0.4825], ["O", 0.1806, 0.7698, 0.7205], ["O", 0.5311, 0.824, 0.3502], ["Hf", 0.6605, 0.1595, 0.5958], ["O", 0.6548, 0.7523, 0.5481], ["O", 0.6834, 0.9367, 0.7547], ["O", 0.8932, 0.8273, 0.7123], ["Hf", 0.7277, 0.9958, 0.3574], ["Hf", 0.8947, 0.3948, 0.6804], ["Sc", 0.8296, 0.6516, 0.7609], ["O", 0.3912, 0.8823, 0.8146], ["Hf", 0.6492, 0.3356, 0.8026], ["Sc", 0.7565, 0.2685, 0.2981], ["O", 0.7096, 0.3277, 0.6506], ["O", 0.0554, 0.876, 0.4426], ["O", 0.4704, 0.5737, 0.4267], ["O", 0.8152, 0.4736, 0.7422], ["O", 0.0598, 0.4859, 0.7427], ["O", 0.5116, 0.8579, 0.4831], ["O", 0.6381, 0.0572, 0.6726], ["O", 0.5324, 0.3209, 0.7293], ["O", 0.64, 0.1511, 0.7931], ["O", 0.5573, 0.7281, 0.6505], ["O", 0.7684, 0.0967, 0.274], ["Sc", 0.3832, 0.7895, 0.4117], ["Sc", 0.2217, 0.0082, 0.3986], ["O", 0.8498, 0.464, 0.4522], ["O", 0.5862, 0.4437, 0.556], ["Sc", 0.4574, 0.5732, 0.7089], ["O", 0.777, 0.3407, 0.547], ["Hf", 0.7456, 0.7581, 0.6424], ["Sc", 0.4105, 0.9711, 0.5021], ["O", 0.4394, 0.4544, 0.3214], ["O", 0.4236, 0.4159, 0.6484], ["O", 0.7498, 0.078, 0.5444], ["Hf", 0.2137, 0.6246, 0.6908], ["O", 0.1059, 0.5446, 0.5108], ["Hf", 0.5342, 0.1832, 0.398], ["O", 0.3835, 0.5984, 0.5385], ["Sc", 0.9207, 0.8329, 0.3742], ["Sc", 0.1037, 0.9686, 0.5246], ["O", 0.3903, 0.9726, 0.4053], ["O", 0.2972, 0.0761, 0.4889], ["Hf", 0.6043, 0.4248, 0.6516], ["Sc", 0.1272, 0.1376, 0.3108], ["Hf", 0.793, 0.5231, 0.5318], ["O", 0.7306, 0.6524, 0.3411], ["Hf", 0.7469, 0.5215, 0.3949], ["O", 0.9564, 0.4325, 0.2916], ["O", 0.1936, 0.6474, 0.8439], ["O", 0.2425, 0.4529, 0.6981], ["O", 0.1867, 0.3934, 0.4272], ["O", 0.9407, 0.0125, 0.5032], ["Hf", 0.9602, 0.1453, 0.575], ["O", 0.9922, 0.2659, 0.5025], ["O", 0.9528, 0.0948, 0.777], ["O", 0.8116, 0.3621, 0.8513], ["Hf", 0.5327, 0.565, 0.5072], ["O", 0.3925, 0.7145, 0.7383], ["O", 0.5295, 0.3524, 0.4364], ["O", 0.5351, 0.7855, 0.881], ["Sc", 0.4501, 0.2878, 0.2812], ["O", 0.989, 0.688, 0.8132], ["O", 0.7351, 0.8391, 0.4064], ["Sc", 0.0532, 0.0176, 0.7343], ["O", 0.6528, 0.127, 0.358], ["O", 0.932, 0.3028, 0.3918], ["O", 0.0327, 0.3399, 0.8358], ["Sc", 0.3468, 0.3543, 0.4085], ["O", 0.7793, 0.6079, 0.6133], ["Sc", 0.0573, 0.663, 0.4439], ["O", 0.9776, 0.6861, 0.5269], ["O", 0.2448, 0.7903, 0.4871], ["O", 0.0949, 0.9476, 0.3309], ["O", 0.1722, 0.1637, 0.4019], ["O", 0.1677, 0.339, 0.3145], ["O", 0.7837, 0.0794, 0.4353], ["O", 0.0389, 0.5564, 0.6349], ["Sc", 0.0004, 0.1653, 0.4284], ["O", 0.7209, 0.6024, 0.4702], ["Hf", 0.3531, 0.1696, 0.7637], ["O", 0.3008, 0.7165, 0.6161], ["O", 0.476, 0.9708, 0.583], ["O", 0.4022, 0.036, 0.7201], ["Sc", 0.4503, 0.2592, 0.5184], ["O", 0.6862, 0.5377, 0.8257], ["Hf", 0.8175, 0.0676, 0.6991], ["O", 0.9404, 0.6605, 0.3792], ["Sc", 0.3382, 0.0208, 0.6379], ["O", 0.7611, 0.0292, 0.88], ["O", 0.3499, 0.3667, 0.5014], ["O", 0.6665, 0.3546, 0.3445], ["Hf", 0.386, 0.7008, 0.8276], ["O", 0.1763, 0.9885, 0.7913], ["O", 0.4771, 0.1974, 0.5997], ["O", 0.2754, 0.1979, 0.2526], ["O", 0.9269, 0.0444, 0.3486], ["Hf", 0.535, 0.9807, 0.7505], ["O", 0.2318, 0.2506, 0.7596], ["Sc", 0.8255, 0.1893, 0.8293], ["Hf", 0.1982, 0.4372, 0.5142], ["O", 0.8688, 0.2301, 0.6298], ["Sc", 0.5757, 0.6736, 0.36], ["O", 0.1866, 0.8925, 0.5846], ["O", 0.5878, 0.2305, 0.2487], ["O", 0.4642, 0.2358, 0.8342], ["O", 0.0366, 0.1725, 0.6799], ["O", 0.381, 0.1825, 0.3547], ["Sc", 0.996, 0.5038, 0.8233], ["Hf", 0.1876, 0.8198, 0.7995], ["O", 0.1352, 0.1241, 0.5789], ["Hf", 0.1408, 0.6961, 0.5672], ["O", 0.8772, 0.2507, 0.7399], ["Sc", 0.821, 0.2663, 0.4746], ["O", 0.4317, 0.5513, 0.8005], ["O", 0.6521, 0.5951, 0.7057], ["Hf", 0.2268, 0.2699, 0.6462], ["O", 0.193, 0.6352, 0.3868], ["Hf", 0.0889, 0.3073, 0.7597], ["Hf", 0.099, 0.4388, 0.357], ["Sc", 0.4865, 0.7835, 0.5775], ["O", 0.8368, 0.9634, 0.6285], ["Sc", 0.7298, 0.9196, 0.4894], ["O", 0.1415, 0.3444, 0.5904], ["H", 0.9817, 0.5058, 0.2648], ["H", 0.8308, 0.0963, 0.2462], ["H", 0.3486, 0.432, 0.307], ["H", 0.5572, 0.1609, 0.2196], ["H", 0.813, 0.987, 0.8691], ["H", 0.6155, 0.8776, 0.8815], ["H", 0.4908, 0.5276, 0.8212], ["H", 0.7089, 0.5646, 0.8654]]}, "definitions": "The barrier for holes is the channel's valence edge less the insulator's, and that for electrons is the insulator's conduction edge less the channel's. By our own rule, the glass's valence edge passes over one filled level for every 20 anions, which in oxides usually puts it 0.2 to 0.7 eV under the highest, and with nitrogen can put it further. Its conduction edge passes over up to as many empty levels that are spread over fewer than ten atoms.", "run_times": ["r²SCAN and HSE06 on the channel in our DFT code, 2 runs (3 to 12 atoms): 24 to 45 s each on 16 vCPUs (AMD EPYC, Intel Xeon).", "melt, quench and vibrations of the glass with PET-MAD, 6 runs (99 atoms): 1,914 to 2,050 s each on 4 vCPUs (AMD EPYC).", "r²SCAN relaxation of the glass in our DFT code, 6 runs (99 atoms): 105 to 473 s each on 16 vCPUs (AMD EPYC, Intel Xeon).", "levels of the glass in our DFT code, once with HSE06 and twice with dielectric-dependent PBE0, 6 runs (99 atoms): 345 to 867 s each on 16 vCPUs (AMD EPYC, Intel Xeon).", "melt and quench of the film with PET-MAD, 16 runs (133 atoms): 2,034 to 2,488 s each on 4 vCPUs (AMD EPYC).", "relaxation of the sheet on the film with PET-MAD and D3, 16 runs (169 atoms): 428 to 717 s each on 4 vCPUs (AMD EPYC).", "r²SCAN+rVV10 relaxation of the stack in our DFT code, 16 runs (169 atoms): 106 to 193 s each on 16 vCPUs (AMD EPYC)."]}